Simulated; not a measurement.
{"formula": "EuB3O6", "space_group": "C2/c", "property": "band gap and magnetic moments under pressure", "method": {"name": "r²SCAN, from cells of slightly less and more volume with the shape and atoms relaxed, at 0 K", "program": "dft", "known_error": "In our tests of r²SCAN on nine mostly stiff crystals without moments, the gap's dE/d ln V was on average 1.0 eV from the measured one and its dE/dP 7 meV per GPa, though a soft crystal's error per GPa can be many times that, and those tests say nothing of a magnet's slopes."}, "notes": ["The remaining notes are on the crystal's structure and ground state.", "r²SCAN puts Eu's filled 4f levels too high, which narrows the gap of a compound of divalent Eu or closes it, and its volume can be 5% too small. It also binds trivalent Eu too weakly, by about 0.6 eV for each Eu atom beyond its usual error, in our test against measurement.", "Beside the open 4f shell of trivalent Ce, Eu or Yb, the gap in r²SCAN usually opens at the 4f levels, and was 4 to 8 times too narrow in our tests on five oxides.", "r²SCAN can choose the wrong magnetic order, or give one to a crystal that really has none."], "caution": "Some of these results are doubtful; see the notes after them.", "structure": {"cell": {"a": 9.807, "b": 8.146, "c": 6.275, "beta": 126.86}, "sites": [["Eu", "4e", 0, 0.2147, 0.25], ["B", "4e", 0, 0.7717, 0.25], ["B", "8f", 0.2326, 0.4339, 0.0935], ["O", "8f", 0.1005, 0.323, 0.9946], ["O", "8f", 0.1027, 0.1219, 0.7062], ["O", "8f", 0.2146, 0.4102, 0.5159]], "relaxed_in": "r²SCAN", "starting_structure": "a measured one from the Crystallography Open Database"}, "values": {"gap_slope_with_pressure_meV_per_GPa": null, "gap_slope_with_log_volume_eV": null, "least_direct_gap_slope_with_log_volume_eV": null, "log_moment_slope_with_log_volume": 0.25, "hydrostatic_bulk_modulus_GPa": 69.4}, "ground_state": {"method": "r²SCAN", "program": "dft", "energy_above_hull_meV_per_atom": 19, "band_gap_eV": 0.05, "magnetic_order": "ferromagnetic", "kind_of_order_is_decided_in_this_method": false}, "notes_on_the_results": {"notes": ["With 1% less and more volume (steps of 0.01 in ln V), and the shape and atoms relaxed, in the same magnetic order, the pressure changes by +0.87 and −0.52 GPa, which is a bulk modulus of 69.4 GPa. Each 1% of volume changes a by 0.61%, b by 0.71% and c by 0.10%, and the angles too.", "The r²SCAN gap changes by +5 meV when squeezed and by +2 meV when stretched. Those make no single slope. The squeezed side alone gives a dE/d ln V of −0.51 eV and the stretched side 0.21, and neither counts as a result.", "The least direct gap changes by +5 meV when squeezed and by +2 meV when stretched. Those make no single slope. The squeezed side alone gives a dE/d ln V of −0.50 eV and the stretched side 0.23, and neither counts as a result.", "The integral of the spin density's size, which is 0.63 μB per atom, changes by −0.25% when squeezed and by +0.25% when stretched, so d ln m/d ln V is 0.25. The net moment doesn't change.", "In this method a strain lowers the structure's energy, so it is mechanically unstable, and these results are for it with its symmetry kept.", "The remaining notes are on the crystal's structure and ground state.", "Its Eu has a moment of about 6 μB, which marks it as trivalent, or nearly so. The real trivalent ion has no moment in its ground state, since its orbital moment, which is left out here, cancels its spin. r²SCAN also puts its one empty majority-spin 4f level at or just above the Fermi level, which closes any real gap or makes it far too narrow.", "The magnetic order is undecided, since the lowest states are too close to rank with confidence."]}, "run_times": {"this_property": ["r²SCAN relaxation in a fixed cell, 9 runs (20 atoms, 448 k-points, spin-polarised): from 30 s (1 step) to 1.7 min (5 steps) on 16 vCPUs (AMD EPYC), summing to 12 min.", "r²SCAN single point with band energies, 2 runs (20 atoms, 448 k-points, bands at 328 k-points, spin-polarised): 34 to 46 s each on 16 vCPUs (AMD EPYC).", "Together these used 3.6 vCPU-hours."]}}